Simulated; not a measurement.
{"formula": "Cu2ZnSnTeSe3", "space_group": "Cm", "property": "surface energy and work function", "of": {"face": "(1 1 0)", "terminations": ["Te, with Zn at 0.54 Å beneath it as cut", "Cu, with Se at 0.62 Å beneath it as cut"]}, "method": {"name": "r²SCAN+rVV10 on a slab", "program": "dft", "known_error": "In our r²SCAN tests, work functions were 0.2 eV too low on average and up to 0.7 (37 faces of 16 crystals), and five elements' mean surface energies within 21% of measurement; compounds' are untested."}, "notes": ["The surface stress is rough: in our test on one face of a metal, it went from 0.8 to 1.9 N/m with the mesh and the thickness.", "The cut breaks 2.7 Cu–Se (2.41 Å), 2.7 Cu–Te (2.54 Å), 2.7 Sn–Te (2.75 Å) and 2.7 Zn–Se (2.47 Å) bonds per nm², for the two new faces together.", "The slab's two sides differ, so its energy and stress are their means, and any pair of numbers is in the order of the terminations.", "The slab is bare and stoichiometric. A learned potential (PET-OMat) chose its cut and starting positions, from which r²SCAN+rVV10 relaxed it, with its middle held. A reconstruction may have been missed, and no other thickness was tried.", "The values leave out spin–orbit coupling.", "The remaining notes are on the crystal's structure and ground state.", "r²SCAN+rVV10 puts Cu's and Ag's filled d levels too high, so such a compound's gap is typically 0.6 to 1.1 eV too narrow, and can close."], "caution": "Some of these results are doubtful; see the notes after them.", "values": {"mean_surface_energy_J_per_m2": 0.73, "work_function_eV": [5.61, 5.29], "mean_tensile_surface_stress_averaged_over_directions_N_per_m": 0.7, "outer_atoms_move_out_from_slab_middle_A": [{"Te": 0.21}, {"Cu": -1.14}]}, "structure": {"cell": {"a": 8.192, "b": 8.128, "c": 7.076, "beta": 125.21}, "sites": [["Cu", "4b", 0, 0.2362, 0], ["Zn", "2a", 0.5027, 0, 0.5233], ["Sn", "2a", 0.0185, 0, 0.5169], ["Te", "2a", 0.6073, 0, 0.2358], ["Se", "2a", 0.1361, 0, 0.2477], ["Se", "4b", 0.1408, 0.258, 0.7822]], "relaxed_in": "r²SCAN+rVV10", "starting_structure": "a calculated one from the Open Quantum Materials Database", "slab": {"atoms": 24, "thickness_A": 15.5, "surface_cell": {"a": 5.77, "b": 7.07, "gamma": 66.0}}}, "ground_state": {"method": "r²SCAN+rVV10", "program": "dft", "energy_above_hull_meV_per_atom": 30, "magnetic_order": "none"}, "notes_on_the_results": {"notes": ["Relaxing moves Cu atoms by up to 1.3 Å, so the values are of a face that has rearranged, and may no longer end as it was cut.", "Another cut of this face gives 0.61 J/m², as the mean of its two sides.", "Another cut of this face gives 0.7 J/m², as the mean of its two sides."]}, "run_times": {"this_property": ["The learned potential PET-OMat, first guess at the structure, which DFT may not use (8 atoms): 13 s on 4 vCPUs (Intel Xeon).", "The learned potential PET-OMat, screening and relaxations of candidate slabs, 3 runs (at most 112 atoms): from 40 s (1 face) to 2.6 min (13 faces) on 16 vCPUs, summing to 4.2 min.", "r²SCAN+rVV10 relaxation in a fixed cell, 6 runs (cell with vacuum): from 48 s (24 atoms, 36 k-points, 4 steps) to 5.5 min (48 atoms, 24 k-points, 7 steps) on 16 vCPUs (AMD EPYC), summing to 16 min.", "r²SCAN+rVV10 single point, 11 runs: from 33 s (8 atoms, 1,024 k-points) to 3.5 min (48 atoms, 50 k-points, cell with vacuum) on 16 vCPUs, summing to 19 min.", "r²SCAN+rVV10 single point with band energies, 2 runs (cell with vacuum): 3.3 min (24 atoms, 100 k-points, bands at 38 k-points) and 3.8 min (48 atoms, 40 k-points, bands at 17 k-points) on 16 vCPUs (AMD EPYC).", "Together these used 12 vCPU-hours.", "These runs were for 6 cuts of its faces together."]}}